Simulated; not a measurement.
{"formula": "AgTe2", "space_group": "P6_3/mmc", "property": "band gap", "method": {"name": "HSE06, without phonons or spin–orbit coupling, but for the values that name the coupling", "program": "dft", "known_error": "In our tests HSE06 closed several narrow gaps, of up to 0.3 eV, and an optical one of 0.75 eV. A zero can also be false where the real crystal has a lower symmetry."}, "notes": ["The calculation keeps the crystal's symmetry, so it could miss a gap that needs orbitals or charges to order, or atoms to pair."], "structure": {"cell": {"a": 4.343, "c": 11.246}, "sites": [["Ag", "2a", 0, 0, 0], ["Te", "4f", "1/3", "2/3", 0.1291]], "relaxed_in": "r²SCAN+rVV10", "starting_structure": "a calculated one from the Alexandria database"}, "values": {"band_gap_eV": 0.0, "band_gap_with_spin_orbit_eV": 0.0}, "ground_state": {"method": "r²SCAN+rVV10", "program": "dft", "energy_above_hull_meV_per_atom": 54, "band_gap_eV": 0.0, "band_gap_with_spin_orbit_eV": 0.0, "magnetic_order": "none"}, "notes_on_the_results": {"notes": ["When HSE06 is made self-consistent with spin–orbit coupling, there is still no gap.", "The remaining notes are on the crystal's structure and ground state.", "Another structure of this formula, one built by analogy with a form of CuTe₂, in space group Pa-3, lies 45 meV per atom below the crystal."]}, "run_times": {"this_property": ["HSE06 single point with band energies (6 atoms, 108 k-points, bands at 6 k-points): 24 s on 16 vCPUs (Intel Xeon).", "HSE06 single point (6 atoms, 108 k-points): 17 s on 16 vCPUs (Intel Xeon).", "r²SCAN+SOC single point with band energies (6 atoms, 192 k-points, with a search for the band edges over many further k-points): 7 s on 16 vCPUs (AMD EPYC).", "HSE06+SOC single point with band energies (6 atoms, 108 k-points, bands at 1 k-point): 3.0 min on 32 vCPUs (Intel Xeon).", "r²SCAN single point, 2 runs (6 atoms): 5 s (54 k-points) and 12 s (720 k-points) on 4 vCPUs (Intel Xeon).", "r²SCAN single point with band energies (6 atoms, 324 k-points, bands at 120 k-points): 24 s on 4 vCPUs (Intel Xeon).", "Together these used 1.9 vCPU-hours."]}}